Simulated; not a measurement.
{"formula": "Ca2Sn2S5", "space_group": "Cmc2_1", "property": "Bader charges", "method": {"name": "r²SCAN+rVV10, with Bader's analysis of the density", "program": "our DFT code", "known_error": "In our tests on over 100 crystals, our DFT code's and VASP's mean charges of an element differed by 0.01 e in the median, and by about 0.3 e at most, in perchlorates, where our DFT code's match a calculation with all the electrons."}, "notes": ["Sites are numbered by element in the order of the structure's list, and are given only where an element's atoms differ by 0.05 e or more.", "A Bader charge is not an oxidation state: in a salt it's usually smaller, and in an alloy it also counts how the atoms share the space.", "Our own script averages the atoms' charges, and gives any maximum of the density on a bond between two like atoms of a non-metal or metalloid to those atoms.", "The values leave out spin–orbit coupling.", "The remaining notes are on the crystal's structure and ground state.", "The gap in r²SCAN+rVV10 is typically 20 to 30% too narrow, by our tests."], "structure": {"cell": {"a": 3.849, "b": 19.276, "c": 12.199}, "sites": [["Ca", "4a", 0, 0.1315, 0], ["Ca", "4a", 0, 0.1472, 0.3305], ["Sn", "4a", 0, 0.2021, 0.6144], ["Sn", "4a", 0, 0.4741, 0.2545], ["S", "4a", 0, 0.0064, 0.6316], ["S", "4a", 0, 0.2749, 0.9646], ["S", "4a", 0, 0.3326, 0.6599], ["S", "4a", 0, 0.3604, 0.3294], ["S", "4a", 0, 0.4493, 0.9035]], "relaxed_in": "r²SCAN+rVV10", "starting_structure": "a calculated one from the Open Quantum Materials Database"}, "values": {"mean_charges_e": {"Ca": 1.54, "Sn": 1.28, "S": -1.13}, "charges_of_unlike_sites_e": {"Sn1": 1.01, "Sn2": 1.55, "S1": -0.93, "S2": -1.2, "S3": -1.32, "S4": -1.1, "S5": -1.07}, "mean_basin_volumes_Å3": {"Ca": 14.0, "Sn": 22.2, "S": 30.8}}, "ground_state": {"method": "r²SCAN+rVV10", "program": "our DFT code", "energy_above_hull_meV_per_atom": 108, "magnetic_order": "none"}, "run_times": {"this_property": ["Our DFT code, r²SCAN+rVV10 single point with Bader charges (18 atoms, 80 k-points): 20 s on 16 vCPUs (AMD EPYC)."]}}